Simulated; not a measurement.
{"formula": "Ba2LaZrO6", "space_group": "C2/m", "property": "Bader charges", "method": {"name": "r²SCAN, with Bader's analysis of the density", "program": "our DFT code", "known_error": "In our tests on over 100 crystals, our DFT code's and VASP's mean charges of an element differed by 0.01 e in the median, and by about 0.3 e at most, in perchlorates, where our DFT code's match a calculation with all the electrons."}, "notes": ["A Bader charge is not an oxidation state: in a salt it's usually smaller, and in an alloy it also counts how the atoms share the space.", "Our own script averages the atoms' charges, and gives any maximum of the density on a bond between two like atoms of a non-metal or metalloid to those atoms.", "Electrons between the atoms, as in an electride, count as an atom's unless the density has a maximum there.", "The remaining notes are on the crystal's structure and ground state.", "r²SCAN can give a metal moments that are too large, or that the real one lacks, and can choose the wrong order."], "caution": "The crystal's structure or ground state is in some doubt; see the notes after the results.", "structure": {"cell": {"a": 10.673, "b": 6.163, "c": 6.241, "beta": 124.95}, "sites": [["Ba", "4i", 0.2476, 0, 0.7375], ["La", "2a", 0, 0, 0], ["Zr", "2d", 0, 0.5, 0.5], ["O", "4i", 0.2671, 0, 0.1851], ["O", "8j", 0.0471, 0.2619, 0.3147]], "relaxed_in": "r²SCAN", "starting_structure": "a calculated one from the Alexandria database"}, "values": {"mean_charges_e": {"Ba": 1.58, "La": 2.09, "Zr": 2.63, "O": -1.31}, "mean_basin_volumes_Å3": {"Ba": 24.2, "La": 17.8, "Zr": 10.0, "O": 15.3}}, "ground_state": {"method": "r²SCAN", "program": "our DFT code", "energy_above_hull_meV_per_atom": 127, "magnetic_order": "ferromagnetic"}, "notes_on_the_results": {"notes": ["The remaining notes are on the crystal's structure and ground state.", "The crystal's carriers and moments are those of holes in its anions' p bands. A functional without exact exchange spreads such holes too far, and so can a hybrid on the same symmetric structure. A real crystal would probably trap them, on single anions or in bonds between two, and not be a magnetic metal."]}, "run_times": {"this_property": ["Our DFT code, r²SCAN single point with Bader charges (10 atoms, 8×8×8 k-mesh, spin-polarised): 40 s on 16 vCPUs (AMD EPYC)."]}}